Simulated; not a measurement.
{"formula": "Ti3GeO8", "space_group": "C222", "property": "piezoelectric response", "method": {"name": "r²SCAN, from the Berry phases and stresses of strained cells, the Born charges and the vibrations at Γ, at 0 K", "program": "dft", "known_error": "In our tests of r²SCAN on three crystals like wurtzite, d₃₃ was 2 to 20% from the measured one, and a soft crystal's coefficients, or those whose electrons' and atoms' parts largely cancel, can be much further off."}, "notes": ["The coefficients are the independent ones of one domain, in Voigt's notation, with x along a and y in the plane of a and b. e is for a held strain, and d for a free crystal.", "The remaining notes are on the crystal's structure and ground state.", "The gap in r²SCAN is typically 20 to 30% too narrow, by our tests."], "values": {"largest_longitudinal_e_C_per_m2": 0.31, "largest_longitudinal_d_pC_per_N": 1.7, "largest_shear_d_pC_per_N": 5.4, "size_of_hydrostatic_d_pC_per_N": 0.0, "largest_longitudinal_g_mV_m_per_N": 7.0, "largest_thickness_coupling_k2_percent": 0.2, "largest_shear_thickness_coupling_k2_percent": 0.9, "largest_clamped_film_e31f_C_per_m2": 0.6, "largest_harvesting_figure_GPa": 2.0, "e_C_per_m2": {"e14": 0.01, "e25": 0.6, "e36": 0.18}, "d_pC_per_N": {"d14": 0.3, "d25": 5.4, "d36": 3.2}, "elastic_constants_GPa": {"C11": 321, "C12": 150, "C13": 185, "C22": 233, "C23": 150, "C33": 322, "C44": 56.4, "C55": 112, "C66": 57.4}}, "structure": {"cell": {"a": 5.296, "b": 9.565, "c": 5.297}, "sites": [["Ti", "2a", 0, 0, 0], ["Ti", "4k", 0.25, 0.25, 0.7498], ["Ge", "2c", 0.5, 0, 0.5], ["O", "4g", 0, 0.2047, 0], ["O", "4h", 0, 0.301, 0.5], ["O", "8l", 0.2472, 0.4593, 0.7456]], "relaxed_in": "r²SCAN", "starting_structure": "a calculated one from the Alexandria database"}, "ground_state": {"method": "r²SCAN", "program": "dft", "energy_above_hull_meV_per_atom": 30, "magnetic_order": "none"}, "notes_on_the_results": {"notes": ["The longitudinal e is largest in size along (x, y, z) = (0.58, 0.58, 0.58), at +0.31 C/m². Of that, −0.13 comes from the electrons with the atoms held, and +0.44 from the atoms' shifts, to which the vibration at 189 cm⁻¹ (53% Ti, 25% Ge and 22% O, by kinetic energy) gives +0.37.", "A plate's most nearly longitudinal thickness vibration has a coupling k² of up to 0.2%, with the plate's normal along (x, y, z) = (0.51, 0.67, 0.54). Along it, the static permittivity with the cell held is 26.4, and the stiffness against stretching is 288 GPa. A shear thickness vibration's k² is up to 0.9%, with the normal along (x, y, z) = (0.00, 0.79, 0.62). Its motion is along (x, y, z) = (1.00, 0.00, 0.00), with an e of 0.38 C/m² in size and a stiffness at zero field of 78.1 GPa. The static permittivity along that normal is 23.7.", "In a film that its substrate holds in the plane, the transverse coefficient e₃₁,f, which is the charge on its faces for a stretch in the plane, is up to 0.60 C/m² in size, with the film's normal along b. With that normal, e₃₁,f is −0.60 C/m² for a stretch along (x, y, z) = (0.71, 0.00, −0.71), against +0.60 for one across that. Of the −0.60, 0.00 comes from the electrons with the atoms held, and −0.60 from the atoms' shifts, to which the vibration at 389 cm⁻¹ (68% O and 29% Ti, by kinetic energy) gives −0.59. The harvesting figure e₃₁,f²/ε is up to 2.0 GPa, with the normal along b, where the film's relative permittivity is 20.6.", "In size, the largest longitudinal d is 1.7 pC/N, along (x, y, z) = (0.58, 0.58, 0.58). The largest voltage coefficient g of a plate with electrodes on its faces, which is d over the free crystal's permittivity, both along its normal, is 7.0 mV m/N, along (x, y, z) = (0.54, 0.63, 0.57). The largest shear coefficient of any cut is 5.4 pC/N in size, with the field along b, and the shear in the plane normal to the field. The crystal isn't polar, so an equal pressure on all sides gives no polarisation."]}, "run_times": {"this_property": ["r²SCAN DFPT Γ-point phonons, permittivity and Born charges with their ground state (12 atoms, 5×5×5 k-mesh, further k-points of its own for the field's response): 3.0 min on 4 vCPUs (Intel Xeon Platinum 8488C).", "r²SCAN single point with Berry-phase polarisation, 7 runs (12 atoms, 5×5×5 k-mesh): 25 to 33 s each on 4 vCPUs (AMD EPYC), summing to 3.5 min.", "Together these used 26 vCPU-minutes."]}}